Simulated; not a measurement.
{"formula": "LuAlO3", "space_group": "Pnma", "property": "electric field gradients and quadrupole couplings", "method": {"name": "r²SCAN", "program": "our DFT code", "known_error": "In our tests on 74 crystals, 83 quadrupole couplings of various elements lay typically 10% from the measured ones, and within 25% four times in five, though small ones can be far off."}, "notes": ["The gradients are for atoms at rest. Vzz is the tensor's principal value of largest size. A coupling is the size of eQVzz/h, for the isotope's tabulated quadrupole moment Q (Stone, IAEA, INDC(NDS)-0833, 2021). A site's number counts its element's sites in the structure's order.", "Spin–orbit coupling is left out, which can move the gradients at and beside Lu. In our tests it moved some heavy elements' by next to nothing, and Bi's in Bi₂Se₃ by over half.", "The remaining notes are on the crystal's structure and ground state.", "The gap in r²SCAN is typically 20 to 30% too narrow, by our tests."], "caution": "Some of these results are doubtful; see the notes after them.", "structure": {"cell": {"a": 5.33, "b": 7.307, "c": 5.094}, "sites": [["Lu", "4c", 0.0632, 0.25, 0.484], ["Al", "4a", 0, 0, 0], ["O", "4c", 0.471, 0.25, 0.5971], ["O", "8d", 0.2008, 0.5503, 0.6992]], "relaxed_in": "r²SCAN", "starting_structure": "a calculated one from the Materials Project"}, "values": {"sites": {"Lu": {"Vzz_1e21_V_per_m2": -16.6, "asymmetry": 0.08, "isotope": "175Lu", "quadrupole_coupling_size_MHz": 1399, "highest_NQR_line_MHz": 300}, "Al": {"Vzz_1e21_V_per_m2": 0.47, "asymmetry": 0.47, "Vzz_axis": "towards a neighbouring O", "isotope": "27Al", "quadrupole_coupling_size_MHz": 1.67, "highest_NQR_line_MHz": 0.481}, "O1": {"Vzz_1e21_V_per_m2": 2.88, "asymmetry": 0.53, "isotope": "17O", "quadrupole_coupling_size_MHz": 1.78, "highest_NQR_line_MHz": 0.509}, "O2": {"Vzz_1e21_V_per_m2": -2.79, "asymmetry": 0.95, "isotope": "17O", "quadrupole_coupling_size_MHz": 1.72, "highest_NQR_line_MHz": 0.46}}}, "ground_state": {"method": "r²SCAN", "program": "our DFT code", "energy_above_hull_meV_per_atom": 8, "magnetic_order": "none"}, "notes_on_the_results": {"notes": ["By Löwdin's projections, Al's p orbital along the axis of Vzz holds 0.44 electrons, and the two across it 0.45 each on average. These counts move charge from anions to cations, so they compare only between sites with like neighbours, and to about 0.03 electron. So small an imbalance says little about the gradient.", "Where the asymmetry is near 1, Vzz's sign and axis say little.", "The remaining notes are on the crystal's structure and ground state.", "Only estimates put some other structures of this formula higher, so one may still be lower. They rest partly on a stored DFT result in VASP's r²SCAN+rVV10, shifted by a fit to the scale of our DFT code's r²SCAN, and partly on structures that a learned potential relaxed, and DFT didn't."]}, "run_times": {"this_property": ["Our DFT code, r²SCAN single point with electric field gradients (20 atoms, 200 k-points): 10 s on 4 vCPUs (AMD EPYC).", "Our DFT code, r²SCAN single point (20 atoms, 200 k-points): 14 s on 4 vCPUs (AMD EPYC).", "Together these used 96 vCPU-seconds."]}}